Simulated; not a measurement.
{"title": "Co-reactant's ligand exchange, on α-cristobalite SiO₂(101) with 4.9 single silanols per nm²: first AlMe₃ monomer binds at O–H and loses Me as CH₄; and in this step Me₂NNH₂ replaces the grafted group's Me with NHNMe₂, releasing CH₄", "sort": "co-reactant's ligand exchange", "process": "Steps of this sort occur in a co-reactant's half-cycle of atomic layer deposition. These molecules and this surface are one of many combinations that were calculated for comparison, and need not be a working process.", "equation": "O–AlMe₂* + Me₂NNH₂ → O–AlMe(NHNMe₂)* + CH₄", "notation": "A star marks what is bound to the surface. The atoms before a grafted atom count the surface's hydrogens that its ligands have taken, and it may be bonded to more. Me is methyl.", "surface": "α-cristobalite SiO₂(101) with 4.9 single silanols per nm², carrying the product of O–H* + AlMe₃ → O–AlMe₂* + CH₄. Its Al atom is bonded to one O and one OH of the face's own", "molecules": ["AlMe₃, trimethylaluminium (TMA)", "Me₂NNH₂, 1,1-dimethylhydrazine", "CH₄, methane"], "series": [{"series": "on α-cristobalite SiO₂(101) with 4.9 single silanols per nm²: first MMe₃ binds at O–H and loses Me as CH₄; and in this step Me₂NNH₂ replaces the grafted group's Me with NHNMe₂, releasing CH₄", "what_changes": "the central atom M", "here": "Al"}, {"series": "on α-cristobalite SiO₂(101) with 4.9 single silanols per nm²: first AlL₃ binds at O–H and loses L as HL; and in this step Me₂NNH₂ replaces the grafted group's L with NHNMe₂, releasing HL", "what_changes": "the ligand L", "here": "Me"}, {"series": "on α-cristobalite SiO₂(101) with 4.9 single silanols per nm²: first a precursor of Al binds at O–H and loses Me as CH₄; and in this step Me₂NNH₂ replaces the grafted group's Me with NHNMe₂, releasing CH₄", "what_changes": "the rest of the precursor", "here": "AlMe₃ monomer"}, {"series": "on α-cristobalite SiO₂(101) with 4.9 single silanols per nm²: first AlMe₃ monomer binds at O–H and loses Me as CH₄; and in this step HY replaces the grafted group's Me with Y, releasing CH₄", "what_changes": "the molecule HY", "here": "Me₂NNH₂"}], "method": {"slab": "The slab was cut from the bulk crystal, with two sheets of tetrahedra. Its lowest layers are held at the bulk's places, and their cut bonds are capped with H. Its top was annealed with the learned potential PET-MAD-S 1.6, and r²SCAN+rVV10 then chose among several forms. The cell has r²SCAN+rVV10's own lattice constants. For this record DFT relaxed all but the 40 held atoms of the slab's 120 (AlSi₃₂C₂H₂₁O₆₄), in a periodic cell of 12.86 by 12.86 Å at 99° (1.63 nm²) that is 25 Å high. Any DFT that went into making the slab beforehand, as for its lattice constants, was done in our DFT code, another plane-wave PAW code.", "dft": "Plane-wave PAW DFT in VASP 6.6.1, with a cutoff of 500 eV, the Γ point alone, Gaussian smearing of 0.01 eV and a dipole correction. Each gas is one molecule in a box, at the same cutoff. The PAW datasets are VASP's Al, C_GW_new, H_GW, N_GW_new, O_GW_new and Si, whose projectors are applied in real space on slabs. Structures were converged on r²SCAN+rVV10's own forces, to 0.03 eV/Å unless a doubt says otherwise, by our optimiser, in which a learned potential only chooses the next point. Each energy is then a single point from a fresh start, with its total moment held at a whole number. Where a closed shell on a slab had orbitals that polarise easily, or a narrow gap, a start with opposed moments was tried too, and a triplet if that won, if the gap was narrow or, in r²SCAN+rVV10, if one atom had filled and empty levels close together. A molecule with a small gap was tried at other total moments. Other methods began from r²SCAN+rVV10's moments, and on a slab kept an open shell's total. The lowest state is given, and that search can miss a lower one. The values in HSE06-D3(BJ), rev-vdW-DF2 and RPBE are such single points on r²SCAN+rVV10's structures, and not those methods' own minima or saddles. RPBE has no dispersion term, so can put a state that dispersion binds, as it does a large adsorbed molecule, far too high. Short launches in RPBE start each run, seed its spins, and print the charges of r²SCAN+rVV10's orbitals, which they then hold still. Their energies and forces, of which VASP can warn, aren't used.", "search": "Paths were searched with the potential PET-MAD (PET-MAD-S 1.6, learned from r²SCAN without spin), with D3(BJ) added. From 6 choices of reacting atoms it relaxed 224 poses with the bonds half made, tried to climb from 32 of them to saddles, and drove the bonds from 20 other starts, and found 36 paths, repeats included. The choices were of these sorts: at the grafted Al, with the molecule's hydrogen going straight to the Me; at the grafted Al, with the molecule's proton passed on by an OH bonded to one Si; at the grafted Al, with the molecule's proton passed on by an OH bonded to one Al and one Si. A second learned potential made 190 further searches for saddles and relaxed 200 poses of the adsorbed gas. The path that is given began as the second potential's proposal. 6 of the lowest paths were then tried in DFT. The record gives one that runs downhill from the gas if there is one, and otherwise the lowest, preferring those without side reactions. Each saddle has a negative curvature in DFT, and was followed down on both sides. A lower path, or another reaction altogether, may exist. Any barrier between the gas and the path's start wasn't searched for in DFT.", "clusters": "A value “on a cluster” is the slab's in HSE06-D3(BJ), plus the named method's less HSE06-D3(BJ)'s on C4H27AlN2O4Si3, which is cut from each structure around the reacting atoms, with H on its 10 cut bonds. A gas is its own cluster. Those runs are PySCF's, all-electron and scalar-relativistic (X2C), with density fitting and no counterpoise correction. The functionals are in x2c-TZVPPall with added diffuse functions, and the VV10 and rVV10 terms are evaluated on densities that were converged without them. Whatever the cluster leaves out, such as most of a molecule's binding by dispersion, stays the hybrid's. As a test of the cut, the change from r²SCAN+rVV10 to HSE06-D3(BJ) in the barrier differs by 0.00 eV between cluster and slab, or 0% of that value. In six other cases, ωB97M-V's values on a cluster lay a mean 0.07 eV (6%) from its values on the whole slab in our DFT code, mostly binding more, and 0.19 eV (25%) for one adsorption.", "zero_point_terms": "They are harmonic, from the vibrations of 19 atoms at and around the reacting bonds, with all the others held. Each is for r²SCAN+rVV10's own states, and needn't suit a method whose value is between others. None is given for a value whose free molecule isn't wholly among those atoms. DFT's are from central differences of 0.03 Å, which soften the turning of an X–H, so that a free H₂'s or HF's reads up to about 200i cm⁻¹. "}, "known_errors": ["This sort of step missed our check against measurements. Against 4 measured apparent activation energies, of silanes with silica's OH and of water with Al–CH₃, with zero-point terms added, r²SCAN+rVV10 was off by 0.27 eV on average (31% of their mean size), and too low in 2. On the same structures the error was 0.26 eV (30%) in HSE06-D3(BJ), 0.28 eV (33%) in rev-vdW-DF2, 0.48 eV (56%) in RPBE. Of 5 differences over 0.3 eV between those cases, r²SCAN+rVV10 had the right sign in 3, and was off by 0.45 eV (55%) on average. One reference was measured in supercritical CO₂, and one is our slope through two measured rates. No barrier of a metal precursor, or on a nitride, was checked. As a rough test of energies, one molecule's ligand exchanges in r²SCAN+rVV10 released this share of a whole cycle's measured heat, which includes the film's condensation: 72% for Al₂O₃. These checks, and any counts of repeated searches, are from calculations in our DFT code, another code. On our DFT code's structures for 81 cases, VASP's barriers and energies differed from that code's by a mean 0.016 eV in r²SCAN+rVV10 (1.4% of their mean size), by 0.009 eV or less in HSE06-D3(BJ) and RPBE (under 1%), and by 0.031 eV in rev-vdW-DF2 (3%). In the 38 quickest of 64 cases that were repeated whole, r²SCAN+rVV10's values differed by a median 0.013 eV (1%). But three of those searches ended with another path or site, and had values up to fourfold, or 1.5 eV, apart.", "In 97 random steps of this kind, searched with one potential, a second search with twice the tries found a path more than 0.1 eV lower, or one with no barrier, in 16, where barriers averaged 0.9 eV. Three slower ones hadn't ended, and neither search can find a mechanism that wasn't among its routes.", "In our DFT code, a finer k-mesh moved barriers and reaction energies by under 0.01 eV on average (under 1%), and by 0.17 eV at most.", "Energies are electronic ones, extrapolated to no smearing, with no zero-point, thermal or entropy terms and no spin–orbit coupling. They hold for this slab and coverage, and the slab's size wasn't varied for this case."], "doubts": ["Some of these results are doubtful; see the notes after them."], "reacting_bonds": {"site_and_mechanism": "at the grafted Al, with the molecule's proton passed on by an OH bonded to one Si", "bonds_to_form": ["Al112–N124", "H131–O106", "H109–C113"], "bonds_to_break": ["N124–H131", "O106–H109", "Al112–C113"]}, "outcome": "One saddle was found on the path.", "values": [{"quantity": "barrier", "definition": "The energy of the saddle less that of the path's start.", "eV": {"r²SCAN+rVV10": 0.77, "HSE06-D3(BJ)": 0.85, "rev-vdW-DF2": 0.72, "RPBE": 0.93, "ωB97M-V on a cluster": 0.99}, "agreement": "The slab's 3 methods with dispersion span 0.13 eV, or 17% of r²SCAN+rVV10's value.", "zero_point_term_to_add_eV": {"r²SCAN+rVV10": -0.1}}, {"quantity": "saddle's energy from the gas", "definition": "The energy of the saddle less that of the reactants apart. It's negative where the saddle lies below the gas's level.", "eV": {"r²SCAN+rVV10": -0.43, "HSE06-D3(BJ)": -0.36, "rev-vdW-DF2": -0.42, "RPBE": 0.4, "ωB97M-V on a cluster": -0.15}, "agreement": "The slab's 3 methods with dispersion agree on the sign, and span 0.07 eV, or 16% of r²SCAN+rVV10's value. RPBE, without dispersion, has the opposite sign to r²SCAN+rVV10."}, {"quantity": "reverse barrier", "definition": "The energy of the saddle less that of the path's end.", "eV": {"r²SCAN+rVV10": 0.57, "HSE06-D3(BJ)": 0.6, "rev-vdW-DF2": 0.55, "RPBE": 0.73, "ωB97M-V on a cluster": 0.74}, "agreement": "The slab's 3 methods with dispersion span 0.05 eV, or 9% of r²SCAN+rVV10's value.", "zero_point_term_to_add_eV": {"r²SCAN+rVV10": -0.07}}, {"quantity": "adsorption energy", "definition": "The energy of the path's start less that of the reactants apart. It's negative where the gas binds. The value includes a change of the surface's own, in which O105–Al112 parted. Only places near the reacting sites were searched.", "eV": {"r²SCAN+rVV10": -1.2, "HSE06-D3(BJ)": -1.21, "rev-vdW-DF2": -1.14, "RPBE": -0.53, "ωB97M-V on a cluster": -1.14}, "agreement": "The slab's 3 methods with dispersion agree on the sign, and span 0.07 eV, or 6% of r²SCAN+rVV10's value. RPBE, without dispersion, has the same sign as r²SCAN+rVV10."}, {"quantity": "reaction energy, with further reactions", "definition": "The energy of the products apart less that of the reactants apart. It's negative where the step releases energy. The surface after was relaxed from this path's end, and may not be in its lowest form. It isn't that of the equation as written, since other bonds have changed too (in the surface after the step, O100–H131 and H104–N122 formed).", "eV": null, "withheld_because": ["The surface after the step isn't the equation's product, since H131–O106 parted again as it relaxed."]}, {"quantity": "reaction energy to the lowest product found", "definition": "The same equation's energy, to the lowest product of a separate search over sites and conformers, which a learned potential proposed and DFT relaxed. No path to that product was calculated. This case's series take this value. Its route or site, before it relaxed: at the grafted Al, with the molecule's hydrogen going straight to the Me. In it Al112 is bonded to O98, N124, O105 and C117; N124 is bonded to H132, N122 and Al112.", "eV": {"r²SCAN+rVV10": -1.52, "HSE06-D3(BJ)": -1.35, "rev-vdW-DF2": -1.47, "RPBE": -0.54}, "agreement": "The slab's 3 methods with dispersion agree on the sign, and span 0.17 eV, or 11% of r²SCAN+rVV10's value. RPBE, without dispersion, has the same sign as r²SCAN+rVV10."}, {"quantity": "reaction energy before anything leaves", "definition": "The energy of the path's end less that of the reactants apart.", "eV": {"r²SCAN+rVV10": -1.0, "HSE06-D3(BJ)": -0.96, "rev-vdW-DF2": -0.98, "RPBE": -0.33, "ωB97M-V on a cluster": -0.89}, "agreement": "The slab's 3 methods with dispersion agree on the sign, and span 0.04 eV, or 4% of r²SCAN+rVV10's value. RPBE, without dispersion, has the same sign as r²SCAN+rVV10."}, {"quantity": "desorption energy of what leaves, with further reactions", "definition": "The energy of the products apart less that of the path's end. It includes the surface's relaxation afterwards, and no barrier to it was searched for. It isn't that of the equation as written, since other bonds have changed too (in the surface after the step, O100–H131 and H104–N122 formed).", "eV": null, "withheld_because": ["The surface after the step isn't the equation's product, since H131–O106 parted again as it relaxed."]}], "rate_constants": {"about": "log₁₀ of rates in s⁻¹ over one saddle at one site, by harmonic transition-state theory. Each takes its method's energies, and r²SCAN+rVV10's quantum vibrations of the atoms that the zero-point terms cover, with those under 50 cm⁻¹ raised to that. The spread is that of the methods with dispersion. It isn't the whole error, since tunnelling, other paths, anharmonic motion and the other atoms' entropy are left out. None is given where a barrier is too low for the theory, or from a molecule that the method binds by under 3kT. They haven't been checked against measurements, and aren't rates of growth or etching.", "tables": [{"of": "From the path's start over the saddle. The molecule can desorb instead, so this doesn't rank gases by how readily they react.", "rates": [{"celsius": 100, "log10_per_second": {"r²SCAN+rVV10": 2.9, "HSE06-D3(BJ)": 1.8, "rev-vdW-DF2": 3.6, "RPBE": 0.8, "ωB97M-V on a cluster": -0.1}, "spread_in_decades": 3.7}, {"celsius": 200, "log10_per_second": {"r²SCAN+rVV10": 4.8, "HSE06-D3(BJ)": 3.9, "rev-vdW-DF2": 5.3, "RPBE": 3.1, "ωB97M-V on a cluster": 2.4}, "spread_in_decades": 2.9}, {"celsius": 300, "log10_per_second": {"r²SCAN+rVV10": 6.0, "HSE06-D3(BJ)": 5.2, "rev-vdW-DF2": 6.4, "RPBE": 4.6, "ωB97M-V on a cluster": 4.0}, "spread_in_decades": 2.4}, {"celsius": 400, "log10_per_second": {"r²SCAN+rVV10": 6.8, "HSE06-D3(BJ)": 6.2, "rev-vdW-DF2": 7.2, "RPBE": 5.6, "ωB97M-V on a cluster": 5.2}, "spread_in_decades": 2.0}]}]}, "notes": ["HSE06-D3(BJ)'s exact exchange is on VASP's coarser grid (PRECFOCK = Fast). "], "states": {"about": "All of these are r²SCAN+rVV10's, unless a key names another method. An atom's number is its place in the cell, and a bonded neighbour is any atom within about 1.3 times the sum of the covalent radii, which at a saddle can be a mere contact. Energies count from the surface before the step, with any arriving gas far away. An imaginary wavenumber is from DFT's curvature along a direction that the optimiser's model gave, so its size is roughly a lower limit. Stiff vibrations are the harmonic ones above 1300 cm⁻¹, of the atoms around the reacting bonds alone. A slab's gap and edges are those of the whole thin slab at its k-points, surface states and underside included, so they aren't the material's own. Where a molecule has no bound empty level, its LUMO is a state of its box. The dipole is the whole cell's, and is positive where its positive end is on top. Bader's charges are from VASP's smooth valence density, in basins that critic2 found, and in tests lay up to 0.23 e from those of our DFT code (about 6% of Si's, and 10% of H's). ", "in_order": [{"state": "the surface before the step", "is": "a minimum", "lengths_Å": {"H109–C113": 2.29, "O106–H109": 0.97, "Al112–C113": 1.96}, "bonded_neighbours_Å": {"O106": "H109 0.97, Si82 1.62", "H109": "O106 0.97", "Al112": "O98 1.75, O105 1.99, C113 1.96, C117 1.96", "C113": "H114 1.10, H115 1.10, H116 1.10, Al112 1.96"}, "bader_charges_e": {"O106": -1.46, "H109": 0.65, "Al112": 2.37, "C113": -0.65}, "gap_eV": {"r²SCAN+rVV10": 5.11, "HSE06-D3(BJ)": 5.93}, "band_edges_from_the_vacuum_eV": {"r²SCAN+rVV10": {"highest_filled": -6.67, "lowest_empty": -1.56}, "HSE06-D3(BJ)": {"highest_filled": -7.3, "lowest_empty": -1.37}}, "dipole_e_Å": -0.08}, {"state": "the arriving gas", "is": "a molecule of C₂H₈N₂", "lengths_Å": {"N124–H131": 1.03}, "stiff_vibrations_per_cm": [1322, 1647, 3287, 3500], "bonded_neighbours_Å": {"N124": "H132 1.01, H131 1.03, N122 1.43", "H131": "N124 1.03"}, "bader_charges_e": {"N124": -0.8, "H131": 0.36}, "homo_lumo_gap_eV": {"r²SCAN+rVV10": 5.07, "HSE06-D3(BJ)": 5.54}}, {"state": "the path's start", "is": "a minimum", "energy_eV": -1.2, "lengths_Å": {"Al112–N124": 2.04, "H131–O106": 1.85, "H109–C113": 2.45, "N124–H131": 1.03, "O106–H109": 0.97, "Al112–C113": 1.97}, "bonded_neighbours_Å": {"O106": "H109 0.97, Si82 1.64", "H109": "O106 0.97", "Al112": "O98 1.75, C117 1.96, C113 1.97, N124 2.04", "C113": "H114 1.10, H115 1.10, H116 1.10, Al112 1.97", "N124": "H132 1.03, H131 1.03, N122 1.46, Al112 2.04", "H131": "N124 1.03"}, "bader_charges_e": {"O106": -1.49, "H109": 0.69, "Al112": 2.36, "C113": -0.52, "N124": -1.05, "H131": 0.52, "sum over the atoms from the gas": 0.08}, "gap_eV": {"r²SCAN+rVV10": 4.97, "HSE06-D3(BJ)": 5.72}, "dipole_e_Å": 0.35, "other_bonds_since_the_reactants": "O105–Al112 parted"}, {"state": "the saddle", "is": "a saddle", "energy_eV": -0.43, "lengths_Å": {"Al112–N124": 1.97, "H131–O106": 1.57, "H109–C113": 1.3, "N124–H131": 1.07, "O106–H109": 1.36, "Al112–C113": 2.1}, "angles_deg": {"H131–N124–Al112": 100, "C113–Al112–N124": 109, "N124–H131–O106": 153, "H109–O106–H131": 85, "O106–H109–C113": 168, "Al112–C113–H109": 74}, "imaginary_wavenumber_per_cm": 849, "bonded_neighbours_Å": {"O106": "Si82 1.59", "H109": "C113 1.30", "Al112": "O98 1.71, C117 1.94, C113 2.10, N124 1.97", "C113": "H115 1.09, H116 1.09, H114 1.10, H109 1.30, Al112 2.10", "N124": "H132 1.03, H131 1.07, N122 1.45, Al112 1.97", "H131": "N124 1.07"}, "bader_charges_e": {"O106": -1.49, "H109": 0.41, "Al112": 2.38, "C113": -0.67, "N124": -1.12, "H131": 0.56}, "gap_eV": {"r²SCAN+rVV10": 5.49, "HSE06-D3(BJ)": 6.26}, "dipole_e_Å": 0.73, "other_bonds_since_the_reactants": "O105–Al112 parted"}, {"state": "the path's end", "is": "a minimum", "energy_eV": -1.0, "lengths_Å": {"Al112–N124": 1.83, "H131–O106": 0.99, "H109–C113": 1.09, "N124–H131": 1.81, "O106–H109": 2.81, "Al112–C113": 2.64}, "bonded_neighbours_Å": {"O106": "H131 0.99, Si82 1.61", "H109": "C113 1.09", "Al112": "O98 1.70, N124 1.83, C117 1.93", "C113": "H115 1.09, H116 1.09, H109 1.09, H114 1.10", "N124": "H132 1.02, N122 1.44, Al112 1.83", "H131": "O106 0.99"}, "bader_charges_e": {"O106": -1.52, "H109": 0.0, "Al112": 2.36, "C113": -0.03, "N124": -1.2, "H131": 0.68}, "gap_eV": {"r²SCAN+rVV10": 4.96, "HSE06-D3(BJ)": 5.72}, "dipole_e_Å": 0.67, "other_bonds_since_the_reactants": "O105–Al112 parted"}, {"state": "the surface after the step", "is": "a minimum", "lengths_Å": {"Al112–N124": 1.9, "H131–O106": 1.96, "N124–H131": 2.95}, "bonded_neighbours_Å": {"O106": "Si82 1.61, Al112 1.80", "Al112": "O98 1.76, O106 1.80, N124 1.90, C117 1.95", "N124": "H132 1.02, N122 1.43, Al112 1.90", "H131": "O100 0.99"}, "bader_charges_e": {"O106": -1.63, "Al112": 2.42, "N124": -1.05, "H131": 0.68}, "gap_eV": {"r²SCAN+rVV10": 4.95, "HSE06-D3(BJ)": 5.77}, "band_edges_from_the_vacuum_eV": {"r²SCAN+rVV10": {"highest_filled": -5.95, "lowest_empty": -1.0}, "HSE06-D3(BJ)": {"highest_filled": -6.68, "lowest_empty": -0.92}}, "dipole_e_Å": 0.61, "other_bonds_since_the_reactants": "O100–H131, H104–N122 and O106–Al112 formed, and O100–H104 and O105–Al112 parted"}, {"state": "the leaving gas", "is": "a molecule of CH₄", "lengths_Å": {"H109–C113": 1.09}, "bonded_neighbours_Å": {"H109": "C113 1.09", "C113": "H116 1.09, H114 1.09, H109 1.09, H115 1.09"}, "bader_charges_e": {"H109": 0.01, "C113": 0.01}, "homo_lumo_gap_eV": {"r²SCAN+rVV10": 9.67, "HSE06-D3(BJ)": 10.15}}]}, "structures": {"about": "Positions in Å of the reacting groups and the atoms that hold them, with the vacuum along +z. The slab is periodic in its plane, so two bonded atoms may be printed a cell apart. The minima and saddles are r²SCAN+rVV10's.", "the path's start": "Si82 3.43 2.77 12.78; O98 3.43 -1.50 13.90; O106 3.23 2.17 14.29; H109 4.01 1.83 14.74; Al112 3.11 -1.19 15.59; C113 4.43 0.05 16.37; H114 5.03 -0.43 17.16; H115 3.99 0.94 16.83; H116 5.17 0.38 15.62; C117 2.50 -2.74 16.62; C121 -0.45 -0.76 16.15; N122 0.35 0.42 15.83; C123 0.79 1.13 17.03; N124 1.54 0.00 15.09; H125 -1.37 -0.42 16.64; H126 0.08 -1.46 16.81; H127 -0.72 -1.28 15.23; H128 1.39 1.99 16.74; H129 -0.10 1.48 17.56; H130 1.38 0.48 17.70; H131 2.00 0.88 14.79; H132 1.18 -0.38 14.21", "the saddle": "Si82 3.40 2.73 12.85; O98 3.48 -1.46 13.87; O106 3.19 2.08 14.28; H109 3.97 1.22 14.99; Al112 3.30 -0.77 15.42; C113 4.80 0.64 15.80; H114 5.41 -0.27 15.64; H115 4.64 0.80 16.87; H116 5.49 1.42 15.46; C117 3.30 -1.92 16.99; C121 -0.20 -0.80 16.22; N122 0.45 0.46 15.85; C123 0.88 1.24 17.01; N124 1.62 0.18 15.03; H125 -1.10 -0.56 16.79; H126 0.46 -1.43 16.83; H127 -0.49 -1.34 15.32; H128 1.37 2.15 16.66; H129 0.00 1.50 17.59; H130 1.57 0.67 17.64; H131 2.02 1.11 14.68; H132 1.25 -0.24 14.17", "the path's end": "Si82 3.41 2.79 12.83; O98 3.49 -1.61 13.94; O106 3.30 2.23 14.33; H109 3.94 0.68 16.58; Al112 2.93 -1.14 15.47; C113 4.94 0.40 16.21; H114 4.94 -0.20 15.29; H115 5.49 -0.13 16.98; H116 5.42 1.34 15.93; C117 3.09 -2.20 17.08; C121 -0.36 -0.45 16.27; N122 0.52 0.62 15.81; C123 1.00 1.45 16.91; N124 1.65 0.10 15.08; H125 -1.23 -0.01 16.76; H126 0.15 -1.12 16.97; H127 -0.70 -1.02 15.40; H128 1.63 2.25 16.52; H129 0.14 1.88 17.43; H130 1.58 0.86 17.64; H131 2.65 1.51 14.55; H132 1.33 -0.04 14.12"}, "notes_on_the_results": {"doubts": ["The products apart lie below the path's end, so the surface or the molecule has rearranged, and the desorption energy is no plain binding energy.", "By the surface after the step, O100–H131 and H104–N122 formed, and O100–H104 parted too. The equation doesn't show that, and the energies include it."]}, "run_times": ["search for the lowest product with the learned potential PET-MAD and D3(BJ), 2 runs (125 to 132 atoms): 679 to 918 s each on 16 vCPUs (AMD EPYC).", "first guesses at the step's saddles with the learned potential PET-MAD and D3(BJ), 2 runs (125 to 132 atoms): 530 to 617 s each on 16 vCPUs (AMD EPYC).", "relaxations with a learned potential, and not DFT, 3 runs (120 to 132 atoms): 22 to 61 s each on one shared H100.", "checks of the proposed structures with the learned potential PET-MAD and D3(BJ), 3 runs (125 to 132 atoms): 47 to 725 s each on 8 vCPUs (AMD EPYC).", "search for the step's paths with the learned potential PET-MAD and D3(BJ) (132 atoms): 8,165 s on 16 vCPUs (AMD EPYC).", "searches for saddles and their ends with a learned potential, and not DFT, 3 runs (132 atoms): 15 to 417 s each on one shared H100.", "single points of a molecule or a capped cluster in HSE06-D3(BJ), ωB97M-V, r²SCAN+rVV10, in a triple-zeta basis, in PySCF, 3 runs (5 to 29 atoms): 11 to 265 s each on 8 vCPUs (AMD EPYC, Intel Xeon).", "single points of a molecule or a capped cluster in HSE06-D3(BJ), ωB97M-V, r²SCAN+rVV10, in a triple-zeta basis, in PySCF, 4 runs (36 to 41 atoms): 310 to 433 s each on 16 vCPUs (AMD EPYC, Intel Xeon)."]}